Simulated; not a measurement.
{"formula": "Ca2ThSi8O20", "space_group": "I422", "property": "point defect", "of": {"defect": "Er on Ca's site"}, "method": {"name": "r²SCAN supercell at one k-point, searched from several starting structures in PBEsol, corrected for its size, and set against HSE06's band edges, with the 4f electrons of Er held in the core, as many as Er³⁺ has", "program": "VASP 6.6.1, with our DFT code for the band edges and the permittivity, and pydefect 0.10.1 for the correction", "known_error": "This sort of defect wasn't checked systematically, but donors' levels deeper than 0.1 eV were 0.4 eV from measured ones on average, and anion vacancies' 0.6 eV; any level at which the 4f shell of Er gains or loses an electron is missing, and so is any charge that needs one; formation energies were 0.5 eV off for Schottky and Frenkel pairs, nearly all in halides, and a like calculation of neutral oxygen vacancies was 0.8 eV off."}, "notes": ["Charges from +1 to −1 were calculated, in a supercell of 124 atoms whose images lie 10.6 Å apart. There, at one mean-value k-point, away from Γ, VASP relaxed eleven defect structures with PBEsol, and then, with r²SCAN, the best at each charge that the defect held. A relaxation stops, often at its first step in the second functional, once it is predicted to gain under 4 meV more in the first or 8 meV in the second, and that gain is counted. One that runs out of steps may have up to 50 meV left. The size correction (after Kumagai and Oba) uses a static permittivity of 6.1 to 7.1 by axis.", "The remaining notes are on the crystal's structure and ground state.", "The gap in r²SCAN is typically 20 to 30% too narrow, by our tests."], "caution": "Some of these results are doubtful; see the notes after them.", "values": {"host_band_gap_eV": 6.79, "stable_charges": [1, 0, -1], "transition_levels": [{"charges": "+1/0", "above_valence_band_eV": 5.96, "below_conduction_band_eV": 0.84, "kind": "electron localised at the defect"}, {"charges": "0/-1", "above_valence_band_eV": null, "below_conduction_band_eV": null}], "formation_energy_with_fermi_level_at_valence_band_top_eV": {"+1": -3.95, "0": 2.0, "-1": 8.64}, "formation_energy_with_fermi_level_in_mid_gap_eV": -0.55, "growth_for_these_energies": {"favours_the_defect": "most", "chemical_potentials_from_elements_at_0_K_eV": {"Er": -3.64, "Ca": -2.81}, "in_equilibrium_with": ["elemental Si", "solid SiO₂ from the Materials Project", "solid ThSiO₄ from the Materials Project", "solid Er₂Si₂O₇ from the Materials Project"]}, "unpaired_electrons_outside_4f_shells": {"+1": 0, "0": 1, "-1": 0}, "capture_of_a_carrier": {"charge_before": 0, "captures": "hole", "zero_phonon_line_eV": 5.95, "relaxation_energy_eV": 1.12, "mean_phonon_energy_meV": 70, "huang_rhys_factor": null, "classical_barrier_to_nonradiative_capture_eV": 5.21, "emission_peak_if_radiative_eV": 4.83, "emission_width_at_300_K_eV": 0.71}}, "structure": {"cell": {"a": 7.478, "c": 15.041}, "sites": [["Ca", "4c", 0, 0.5, 0], ["Th", "2a", 0, 0, 0], ["Si", "16k", 0.1674, 0.2479, 0.6474], ["O", "8j", 0.2037, 0.7037, 0.25], ["O", "16k", 0.0485, 0.2463, 0.3733], ["O", "16k", 0.106, 0.2569, 0.9193]], "relaxed_in": "r²SCAN", "starting_structure": "a measured one from the Crystallography Open Database"}, "ground_state": {"method": "r²SCAN", "program": "our DFT code", "energy_above_hull_meV_per_atom": 0, "magnetic_order": "none"}, "notes_on_the_results": {"notes": ["Aligned by the mean electrostatic potential, HSE06's valence-band top lies 0.83 eV below r²SCAN's, and its conduction-band bottom 0.35 eV above r²SCAN's, whose gap is 5.60 eV with the supercell's settings. These values leave out spin–orbit coupling, which hardly changes the ground state's gap. Unless it is said below, a deep level stays put while those edges move, so its depth changes by that edge's shift.", "At the level (+1/0) the electron is localised on a single Er (one with 8 O neighbours). Its energy is taken from the orbital that it fills, in the distorted cell with that orbital empty, since r²SCAN would spread it out, and moves with the conduction-band bottom from r²SCAN to HSE06. The level (0/−1) isn't settled, since if the localised electron comes out too deep, it comes out too near the conduction band. The crossing (+1/−1) doesn't depend on that, and lies 6.29 eV above the valence-band top.", "At a charge of +1, it has 8 O at 2.22 to 2.60 Å, where Ca had 8 O at 2.33 to 2.71 Å. At a charge of −1, it has 6 O at 2.14 to 2.85 Å, where Ca had 8 O at 2.33 to 2.71 Å (of which 2 O are now 3.02 to 4.07 Å away), and lies 0.3 Å off the site, and one O atom has moved 1.7 Å away from the defect's site. At a charge of 0 the defect has the localised electron. 80% of its orbital is on one Er. The Er's 8 bonds to O, of 2.22 to 2.60 Å, lengthen by between 0.05 and 0.23 Å.", "At a charge of 0 the defect can capture a hole from the valence-band top, which frees 5.95 eV. The atoms then move, by 4.2 amu^½ Å in mass-weighted distance, and give 1.12 eV to phonons, so the emission peaks at 4.83 eV. Of that relaxation, 0.36 eV is the correction for the cell's size, mostly for the ions' polarisation beyond it. The motion and its forces are only those within the cell. By the forces that set off that motion, the phonons' mean energy is 70 meV, and so the Huang–Rhys factor is 16. That makes the band 0.66 eV wide at half its height in the cold, and 0.71 eV at 300 K. The two states' parabolas cross 5.2 eV up, which is the classical barrier to capture without light. Any error in HSE06's gap passes into these energies. Stiff modes rule the phonons' mean energy, and far softer ones the atoms' motion, so that Huang–Rhys factor can't be trusted. This isn't the light of a transition within Er's own d or f shells, which wasn't calculated. The hole is taken from its band's edge, though by this method it first traps itself in this crystal, by 1.07 eV, which would lower the zero-phonon line by as much. In our tests in GaN, this method's emission peaks were 0.15 to 0.9 eV too low.", "The 4f electrons of Er are held in the core, so any band edge, level or trapping that they would bring is left out. At a charge of −1 the extra electrons spread widely from each of the search's usual starting structures that settled in PBEsol, whose conduction band lies too low. So four distorted starting structures were relaxed again at a k-point where that band lies 0.77 eV higher. The lowest structure that kept those electrons localised was relaxed in r²SCAN at the usual k-point, and kept them there too.", "These numbers aren't settled, and are only for information. Counted from the valence-band top, the runs put the level (0/−1) at 6.63 eV.", "O₂ is taken as no richer than at 1000 K and 1 bar, and all else is at 0 K. With the Fermi level less than 3.95 eV above the valence-band top its energy is below zero, so it would form until it had pushed the Fermi level back.", "The charge 0 may not be stable, since its electron moves with a band edge that may lie far beyond HSE06's. Only the nearest neighbours are listed, so longer bonds may be left out. HSE06 often makes so wide a gap too narrow, by a few tenths of an eV or, in the widest, by over 2 eV, so levels may lie further from one edge or both than is given, and one just inside the true gap may be missed. The edges' error also passes into the formation energies of charged states, and of those with a shallow or localised carrier."]}, "run_times": {"this_property": ["Our DFT code, r²SCAN single point (31 atoms, 3×3×3 k-mesh): 19 s on 4 vCPUs (AMD EPYC).", "Our DFT code, HSE06 single point (31 atoms, 16 k-points): 49 s on 16 vCPUs (AMD EPYC).", "Our DFT code, r²SCAN single point with band energies (31 atoms, 75 k-points, bands at 4 k-points): 32 s on 4 vCPUs (AMD EPYC).", "Our DFT code, r²SCAN DFPT Γ-point phonons, permittivity and Born charges with their ground state (31 atoms, 3×3×3 k-mesh, further k-points of its own for the field's response): 73 s on 16 vCPUs (AMD EPYC).", "pydefect, finite-size charge corrections, 15 runs: 2 to 9 s each on 4 vCPUs, summing to 52 s.", "Its runs, timed or not, include those on the perfect crystal, and any on an element, but not those behind its hull of competing phases."]}}